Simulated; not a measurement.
{"formula": "C9H15NO7S", "space_group": "P1", "property": "electric field gradients and quadrupole couplings", "method": {"name": "r²SCAN+rVV10", "program": "dft", "known_error": "In our tests on 74 crystals, 83 quadrupole couplings of various elements lay typically 10% from the measured ones, and within 25% four times in five, though small ones can be far off."}, "notes": ["The gradients are for atoms at rest. Vzz is the tensor's principal value of largest size. A coupling is the size of eQVzz/h, for the isotope's tabulated quadrupole moment Q (Stone, IAEA, INDC(NDS)-0833, 2021). A site's number counts its element's sites in the structure's order.", "Our tests had no ²H, and no ¹⁴N in a molecule. Where water or a CH₃, NH₃ or NH₄ group turns, a measured coupling is an average, and can be far smaller.", "The remaining notes are on the crystal's structure and ground state.", "In a crystal of molecules, the gap in r²SCAN+rVV10 was typically 35 to 45% narrower than by G₀W₀ in our tests."], "caution": "Some of these results are doubtful; see the notes after them.", "structure": {"cell": {"a": 5.954, "b": 6.548, "c": 7.263, "alpha": 80.19, "beta": 84.43, "gamma": 88.48}, "sites": [["C", "1a", 0, 0, 0], ["C", "1a", 0.0205, 0.7904, 0.9345], ["C", "1a", 0.1571, 0.4956, 0.654], ["C", "1a", 0.6021, 0.759, 0.0383], ["C", "1a", 0.6301, 0.0814, 0.8544], ["C", "1a", 0.7543, 0.067, 0.031], ["C", "1a", 0.7929, 0.6551, 0.5412], ["C", "1a", 0.8261, 0.6428, 0.0084], ["C", "1a", 0.9462, 0.6203, 0.6968], ["H", "1a", 0.0973, 0.1169, 0.9011], ["H", "1a", 0.1112, 0.3402, 0.6378], ["H", "1a", 0.1805, 0.7178, 0.9717], ["H", "1a", 0.2273, 0.9605, 0.5456], ["H", "1a", 0.2475, 0.5677, 0.5217], ["H", "1a", 0.2683, 0.4859, 0.7662], ["H", "1a", 0.4528, -0.0098, 0.3737], ["H", "1a", 0.467, 0.6532, 0.1033], ["H", "1a", 0.4931, 0.195, 0.8557], ["H", "1a", 0.6456, 0.7436, 0.5844], ["H", "1a", 0.7401, 0.1158, 0.7241], ["H", "1a", 0.7361, 0.2063, 0.0933], ["H", "1a", 0.7407, 0.5057, 0.5134], ["H", "1a", 0.858, 0.5443, 0.1411], ["H", "1a", 0.8803, 0.7392, 0.4135], ["O", "1a", 0.009, 0.8178, 0.7367], ["O", "1a", 0.1043, 0.9619, 0.176], ["O", "1a", 0.2636, 0.309, 0.1428], ["O", "1a", 0.535, 0.878, 0.8712], ["O", "1a", 0.6362, 0.9034, 0.1576], ["O", "1a", 0.8236, 0.5181, 0.8671], ["O", "1a", 0.9366, 0.2079, 0.3748], ["N", "1a", 0.31, 0.0526, 0.4325], ["S", "1a", 0.146, 0.1539, 0.279]], "relaxed_in": "r²SCAN+rVV10", "starting_structure": "a measured one from the Crystallography Open Database"}, "values": {"sites": {"C1": {"Vzz_1e21_V_per_m2": 4.85, "asymmetry": 0.17}, "C2": {"Vzz_1e21_V_per_m2": 3.75, "asymmetry": 0.34}, "C3": {"Vzz_1e21_V_per_m2": 0.54, "asymmetry": 0.49}, "C4": {"Vzz_1e21_V_per_m2": 3.77, "asymmetry": 1.0}, "C5": {"Vzz_1e21_V_per_m2": 4.33, "asymmetry": 0.32}, "C6": {"Vzz_1e21_V_per_m2": 4.05, "asymmetry": 0.34}, "C7": {"Vzz_1e21_V_per_m2": 0.87, "asymmetry": 0.23}, "C8": {"Vzz_1e21_V_per_m2": 3.7, "asymmetry": 0.21}, "C9": {"Vzz_1e21_V_per_m2": -4.16, "asymmetry": 0.97}, "H1": {"Vzz_1e21_V_per_m2": 2.64, "asymmetry": 0.07, "isotope": "2H", "quadrupole_coupling_size_MHz": 0.183, "highest_NQR_line_MHz": 0.14}, "H2": {"Vzz_1e21_V_per_m2": 2.83, "asymmetry": 0.01, "isotope": "2H", "quadrupole_coupling_size_MHz": 0.196, "highest_NQR_line_MHz": 0.147}, "H3": {"Vzz_1e21_V_per_m2": 2.69, "asymmetry": 0.07, "isotope": "2H", "quadrupole_coupling_size_MHz": 0.186, "highest_NQR_line_MHz": 0.142}, "H4": {"Vzz_1e21_V_per_m2": 3.09, "asymmetry": 0.16, "isotope": "2H", "quadrupole_coupling_size_MHz": 0.213, "highest_NQR_line_MHz": 0.169}, "H5": {"Vzz_1e21_V_per_m2": 2.8, "asymmetry": 0.03, "isotope": "2H", "quadrupole_coupling_size_MHz": 0.193, "highest_NQR_line_MHz": 0.146}, "H6": {"Vzz_1e21_V_per_m2": 2.78, "asymmetry": 0.04, "isotope": "2H", "quadrupole_coupling_size_MHz": 0.192, "highest_NQR_line_MHz": 0.146}, "H7": {"Vzz_1e21_V_per_m2": 3.26, "asymmetry": 0.17, "isotope": "2H", "quadrupole_coupling_size_MHz": 0.225, "highest_NQR_line_MHz": 0.178}, "H8": {"Vzz_1e21_V_per_m2": 2.58, "asymmetry": 0.05, "isotope": "2H", "quadrupole_coupling_size_MHz": 0.178, "highest_NQR_line_MHz": 0.136}, "H9": {"Vzz_1e21_V_per_m2": 2.73, "asymmetry": 0.07, "isotope": "2H", "quadrupole_coupling_size_MHz": 0.188, "highest_NQR_line_MHz": 0.145}, "H10": {"Vzz_1e21_V_per_m2": 2.82, "asymmetry": 0.03, "isotope": "2H", "quadrupole_coupling_size_MHz": 0.195, "highest_NQR_line_MHz": 0.148}, "H11": {"Vzz_1e21_V_per_m2": 2.67, "asymmetry": 0.05, "isotope": "2H", "quadrupole_coupling_size_MHz": 0.184, "highest_NQR_line_MHz": 0.14}, "H12": {"Vzz_1e21_V_per_m2": 2.75, "asymmetry": 0.05, "isotope": "2H", "quadrupole_coupling_size_MHz": 0.19, "highest_NQR_line_MHz": 0.145}, "H13": {"Vzz_1e21_V_per_m2": 2.79, "asymmetry": 0.04, "isotope": "2H", "quadrupole_coupling_size_MHz": 0.193, "highest_NQR_line_MHz": 0.146}, "H14": {"Vzz_1e21_V_per_m2": 2.6, "asymmetry": 0.05, "isotope": "2H", "quadrupole_coupling_size_MHz": 0.179, "highest_NQR_line_MHz": 0.137}, "H15": {"Vzz_1e21_V_per_m2": 2.8, "asymmetry": 0.03, "isotope": "2H", "quadrupole_coupling_size_MHz": 0.194, "highest_NQR_line_MHz": 0.147}, "O1": {"Vzz_1e21_V_per_m2": -19.1, "asymmetry": 0.81, "isotope": "17O", "quadrupole_coupling_size_MHz": 11.8, "highest_NQR_line_MHz": 3.22}, "O2": {"Vzz_1e21_V_per_m2": 17.4, "asymmetry": 0.92, "isotope": "17O", "quadrupole_coupling_size_MHz": 10.8, "highest_NQR_line_MHz": 2.88}, "O3": {"Vzz_1e21_V_per_m2": 12.0, "asymmetry": 0.06, "isotope": "17O", "quadrupole_coupling_size_MHz": 7.42, "highest_NQR_line_MHz": 2.22}, "O4": {"Vzz_1e21_V_per_m2": -19.4, "asymmetry": 0.9, "isotope": "17O", "quadrupole_coupling_size_MHz": 12.0, "highest_NQR_line_MHz": 3.23}, "O5": {"Vzz_1e21_V_per_m2": -18.8, "asymmetry": 0.77, "isotope": "17O", "quadrupole_coupling_size_MHz": 11.6, "highest_NQR_line_MHz": 3.19}, "O6": {"Vzz_1e21_V_per_m2": -19.1, "asymmetry": 0.93, "isotope": "17O", "quadrupole_coupling_size_MHz": 11.8, "highest_NQR_line_MHz": 3.16}, "O7": {"Vzz_1e21_V_per_m2": 12.1, "asymmetry": 0.07, "isotope": "17O", "quadrupole_coupling_size_MHz": 7.49, "highest_NQR_line_MHz": 2.24}, "N": {"Vzz_1e21_V_per_m2": -9.13, "asymmetry": 0.5, "Vzz_axis": "at 72° to the line to its nearest atom, an H", "isotope": "14N", "quadrupole_coupling_size_MHz": 4.51, "highest_NQR_line_MHz": 3.94}, "S": {"Vzz_1e21_V_per_m2": 6.56, "asymmetry": 0.54, "isotope": "33S", "quadrupole_coupling_size_MHz": 11.0, "highest_NQR_line_MHz": 5.76}}}, "ground_state": {"method": "r²SCAN+rVV10", "program": "dft", "energy_above_hull_meV_per_atom": 252, "magnetic_order": "none"}, "notes_on_the_results": {"notes": ["By Löwdin's projections, N's p orbital along the axis of Vzz holds 1.78 electrons, and the two across it 1.30 each on average. These counts move charge from anions to cations, so they compare only between sites with like neighbours, and to about 0.03 electron. In our tests such counts followed large changes of a gradient, but not always those of about 10%.", "Where the asymmetry is near 1, Vzz's sign and axis say little."]}, "run_times": {"this_property": ["r²SCAN+rVV10 single point with electric field gradients (33 atoms, 150 k-points): 15 s on 16 vCPUs (AMD EPYC).", "r²SCAN+rVV10 single point (33 atoms, 150 k-points): 29 s on 16 vCPUs (AMD EPYC).", "Together these used 12 vCPU-minutes."]}}